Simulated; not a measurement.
{"formula": "C21H15NS", "space_group": "P-1", "property": "refractive index and optical absorption", "method": {"name": "r²SCAN+rVV10 by independent particles, moved to HSE06's gap, without excitons, local fields, phonons or spin–orbit coupling", "program": "dft", "known_error": "In our tests on three crystals of molecules or rare-gas atoms the refractive index was 6 to 9% too high, partly because their relaxed cells are denser than the measured ones."}, "notes": ["Local fields, which are strong in a molecule or a molecular ion, would lower the index most along its bonds, and can halve the birefringence.", "The onsets rest on HSE06's gap, which is too narrow in such crystals, and leave out excitons, which lower a real edge and so take back much of that error, or reverse it. In our two tests, that gap lay 0.3 and 0.4 eV above the measured edge of absorption.", "Coordinates of k are in the reciprocal axes of the conventional cell.", "The remaining notes are on the crystal's structure and ground state.", "In a crystal of molecules, the gap in r²SCAN+rVV10 was typically 35 to 45% narrower than by G₀W₀ in our tests."], "structure": {"cell": {"a": 6.099, "b": 11.811, "c": 11.62, "alpha": 109.08, "beta": 96.61, "gamma": 104.21}, "sites": [["C", "2i", 0.001, 0.1743, 0.184], ["C", "2i", 0.019, 0.7888, 0.4669], ["C", "2i", 0.0285, 0.6666, 0.4403], ["C", "2i", 0.0637, 0.0647, 0.1685], ["C", "2i", 0.0837, 0.4081, 0.2886], ["C", "2i", 0.1246, 0.5957, 0.7866], ["C", "2i", 0.1414, 0.2907, 0.2718], ["C", "2i", 0.14, 0.3268, 0.8989], ["C", "2i", 0.1821, 0.8751, 0.4382], ["C", "2i", 0.2054, 0.6291, 0.3856], ["C", "2i", 0.232, 0.4133, 0.0202], ["C", "2i", 0.2676, 0.0706, 0.2387], ["C", "2i", 0.2409, 0.233, 0.8501], ["C", "2i", 0.2787, 0.6981, 0.8778], ["C", "2i", 0.3575, 0.8382, 0.3836], ["C", "2i", 0.3487, 0.2937, 0.3412], ["C", "2i", 0.3709, 0.7173, 0.3588], ["C", "2i", 0.412, 0.1858, 0.3249], ["C", "2i", 0.4198, 0.4049, 0.0927], ["C", "2i", 0.43, 0.2247, 0.9222], ["C", "2i", 0.4784, 0.6898, 0.9552], ["H", "2i", -0.0095, 0.3315, 0.8423], ["H", "2i", 0.0477, 0.0243, 0.8997], ["H", "2i", 0.0983, 0.4, 0.5364], ["H", "2i", 0.1175, 0.1839, 0.4895], ["H", "2i", 0.1533, 0.5059, 0.7744], ["H", "2i", 0.1736, 0.9701, 0.4581], ["H", "2i", 0.1565, 0.4876, 0.0594], ["H", "2i", 0.1708, 0.1658, 0.7556], ["H", "2i", 0.3142, -0.0149, 0.2254], ["H", "2i", 0.4873, 0.905, 0.3622], ["H", "2i", 0.4588, 0.3837, 0.4084], ["H", "2i", 0.426, 0.8091, 0.6214], ["H", "2i", 0.51, 0.6891, 0.3186], ["H", "2i", 0.4838, 0.47, 0.1883], ["H", "2i", 0.4912, 0.848, 0.1174], ["N", "2i", 0.2358, 0.5119, 0.365], ["S", "2i", 0.2557, 0.848, 0.9149]], "relaxed_in": "r²SCAN+rVV10", "starting_structure": "a measured one from the Crystallography Open Database"}, "values": {"refractive_index_at_long_wavelengths": 1.96, "electronic_permittivity": 3.83, "refractive_index_at_589_nm": 2.09, "refractive_index_at_589_nm_by_polarisation": {"at 27° from c": 1.69, "at 33° from a": 2.18, "at 47° from b": 2.35}, "birefringence_at_long_wavelengths": 0.477, "birefringence_at_589_nm": 0.662, "abbe_number": 7.0, "onset_of_direct_absorption_at_1_per_μm_eV": 2.95, "onset_above_band_gap_eV": 0.06, "onset_of_direct_absorption_at_10_per_μm_eV": 3.0, "direct_absorption_at_589_nm_per_μm": 0, "efficiency_of_an_ideal_solar_cell_0.5_μm_thick_by_direct_absorption_percent": 5.0}, "ground_state": {"method": "r²SCAN+rVV10", "program": "dft", "energy_above_hull_meV_per_atom": 193, "magnetic_order": "none"}, "notes_on_the_results": {"notes": ["Every transition is moved up by 0.64 eV, which makes the least direct gap 2.94 eV, as in HSE06. The band gap in HSE06 is 2.89 eV, and without phonons nothing is absorbed between the two.", "The transition across r²SCAN+rVV10's least direct gap, at the zone-boundary point k = (0.5, 0, 0), is forbidden or nearly so: its Kane energy 2|p|²/m is under 0.01 eV. The first transition at that point whose mean Kane energy is 1 eV or more lies 1.30 eV higher. But absorption is strong just above that gap, so the transition across the least direct gap doesn't describe the edge.", "Some polarisation reaches 1 per μm at 2.94 eV, and at 3.95 eV all of them do, a spread of 1.01 eV. The first polarisation lies at 52° from b and the last at 24° from c, 81° apart.", "Up to 10 eV, the mean ε₂, smoothed by 0.1 eV, has 6 peaks, of which the lowest in energy and the most prominent are 4.1 at 3.2 eV, 3.5 at 4.1 eV, 4.2 at 5.2 eV and 4.5 at 6.0 eV.", "Sunlight (AM1.5G) offers 2.5 mA/cm² above the band gap of 2.89 eV, of which a film 500 nm thick on a mirror, with no reflection at its front, absorbs 2.1 by direct transitions. With only the radiative loss of a perfect absorber with that gap, a film's efficiency would be 5.0%.", "The remaining notes are on the crystal's structure and ground state.", "Its volume ends 6% smaller than in the measured structure from which it began. The calculation leaves out thermal and zero-point expansion."]}, "run_times": {"this_property": ["HSE06 single point with band energies (76 atoms, 12 k-points, bands at 5 k-points): 65 s on 32 vCPUs (Intel Xeon).", "r²SCAN+rVV10 single point with independent-particle optics (76 atoms, 30 k-points, 292 bands, k·p interpolation between the k-points): 73 s on 16 vCPUs (Intel Xeon).", "r²SCAN+rVV10 single point with independent-particle optics (76 atoms, 30 k-points, 1 k-point for the optics, 98 empty bands): 59 s on 16 vCPUs (Intel Xeon).", "Together these used 70 vCPU-minutes."]}}